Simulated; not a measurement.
{"formula": "Nb2O2(Se2O5)(SeO3)2", "space_group": "Pc", "property": "surface energy and band edges", "of": {"face": "(0 1 0)", "termination": "half a plane of O, with OSe (out of NbO2Se) at 0.42 Å, NbO (out of NbO2Se) at 0.66 Å, Se at 0.94 Å, half a plane of O at 1.10 Å and 2 O at 2.00 Å beneath it as cut"}, "method": {"name": "r²SCAN on a slab", "program": "dft"}, "notes": ["The cut isn't flat, but goes round some atoms.", "The cut breaks 4.9 Nb–O (2.01 to 2.15 Å) bonds per nm², for the two new faces together.", "The slab is bare and stoichiometric. A learned potential (PET-OMat) chose its cut and starting positions, from which r²SCAN relaxed it, with its middle held.", "The remaining notes are on the crystal's structure and ground state.", "The gap in r²SCAN is typically 20 to 30% too narrow, by our tests."], "caution": "Some of these results are doubtful; see the notes after them.", "structure": {"cell": {"a": 11.461, "b": 6.724, "c": 7.59, "beta": 108.95}, "sites": [["Nb", "2a", 0, 0.0043, 0], ["Nb", "2a", 0.3496, 0.4932, 0.8893], ["Se", "2a", 0.0126, 0.4442, 0.7393], ["Se", "2a", 0.336, 0.0567, 0.1524], ["Se", "2a", 0.6613, 0.4824, 0.4333], ["Se", "2a", 0.6739, 0.0709, 0.7794], ["O", "2a", 0.0034, 0.0781, 0.2282], ["O", "2a", 0.011, 0.2871, 0.5592], ["O", "2a", 0.168, 0.4784, 0.8323], ["O", "2a", 0.1828, 0.0144, 0.0538], ["O", "2a", 0.3327, 0.2156, 0.3279], ["O", "2a", 0.3552, 0.4212, 0.6647], ["O", "2a", 0.3595, 0.2133, 0.9899], ["O", "2a", 0.5305, 0.4727, 0.5034], ["O", "2a", 0.5879, 0.0995, 0.3288], ["O", "2a", 0.6775, 0.246, 0.964], ["O", "2a", 0.7669, 0.4157, 0.626], ["O", "2a", 0.8205, 0.0212, 0.3891], ["O", "2a", 0.9921, 0.287, 0.9028]], "relaxed_in": "r²SCAN", "starting_structure": "a calculated one from the Materials Project", "slab": {"atoms": 114, "thickness_A": 20.2, "surface_cell": {"a": 7.59, "b": 11.46, "gamma": 108.9}}}, "values": {"surface_energy_J_per_m2": null, "ionisation_energy_eV": null, "electron_affinity_eV": null}, "ground_state": {"method": "r²SCAN", "program": "dft", "energy_above_hull_meV_per_atom": 0, "magnetic_order": "none"}, "notes_on_the_results": {"notes": ["More than 3.5 Å below the face, neighbouring atoms move 0.5 Å against each other as the slab relaxes, so it may no longer be a piece of this crystal. So its figures are unreliable, and none is given as a value."], "on_the_method": {"known_error": "None applies, since it gives no value."}}, "run_times": {"this_property": ["The learned potential PET-OMat, first guess at the structure, which DFT may not use (38 atoms): 14 s on 4 vCPUs (AMD EPYC).", "The learned potential PET-OMat, screening and relaxations of candidate slabs, 6 runs: from 3.7 min (at most 128 atoms, 1 face) to 14 min (at most 128 atoms, 13 faces) on 16 vCPUs, summing to 40 min.", "r²SCAN single point, 21 runs: from 10 s (38 atoms, 30 k-points) to 19 min (190 atoms, 30 k-points, cell with vacuum) on 16 vCPUs, summing to 70 min.", "r²SCAN single point (38 atoms, 20 k-points): 46 s on 4 vCPUs (Intel Xeon).", "r²SCAN relaxation in a fixed cell, 3 runs (6 k-points, cell with vacuum): from 49 s (76 atoms, 13 steps) to 4.7 min (114 atoms, 12 steps) on 16 vCPUs, summing to 6.8 min.", "r²SCAN single point with band energies (114 atoms, 6 k-points, bands at 17 k-points, cell with vacuum): 86 s on 16 vCPUs (AMD EPYC).", "r²SCAN single point with band energies, 2 runs (38 atoms, bands at 1 k-point): 21 s (12 k-points) and 26 s (18 k-points) on 4 vCPUs (Intel Xeon).", "HSE06 single point with band energies (38 atoms, 18 k-points, bands at 1 k-point): 77 s on 16 vCPUs (Intel Xeon).", "Together these used 32 vCPU-hours.", "These runs were for 7 cuts of its faces together."]}}